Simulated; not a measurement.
{"formula": "Ca3Ge2P4", "space_group": "P2_1/c", "property": "point defect", "of": {"defect": "Se on P's site", "site": ["P", "4e", 0.0049, 0.5592, 0.7502]}, "method": {"name": "r²SCAN supercell at one k-point, searched from several starting structures in PBEsol, corrected for its size, and set against HSE06's band edges", "program": "VASP 6.6.1, with our DFT code for the band edges and the permittivity, and pydefect 0.10.1 for the correction"}, "notes": ["Only the nearest neighbours are listed, so longer bonds may be left out."], "caution": "Some of these results are doubtful; see the notes after them.", "values": {"host_band_gap_eV": 1.38, "stable_charges": null, "transition_levels": [{"charges": "+1/0", "above_valence_band_eV": null, "below_conduction_band_eV": null}, {"charges": "0/-1", "above_valence_band_eV": null, "below_conduction_band_eV": null}], "formation_energy_with_fermi_level_at_valence_band_top_eV": {"+1": 0.12, "0": null, "-1": 2.72}, "formation_energy_with_fermi_level_in_mid_gap_eV": null, "growth_for_these_energies": {"favours_the_defect": "most", "chemical_potentials_from_elements_at_0_K_eV": {"Se": -1.96, "P": -0.11}, "in_equilibrium_with": ["elemental Ge", "solid CaP₃ from the Materials Project", "solid CaSe from the Materials Project"]}, "unpaired_electrons": {"+1": 0, "0": 1, "-1": 0}}, "structure": {"cell": {"a": 7.127, "b": 17.474, "c": 7.056, "beta": 111.73}, "sites": [["Ca", "4e", 0.2157, 0.1831, 0.0117], ["Ca", "4e", 0.2571, 0.0607, 0.5115], ["Ca", "4e", 0.2622, 0.5596, 0.5043], ["Ge", "4e", 0.2092, 0.6259, 0.0303], ["Ge", "4e", 0.3187, 0.742, 0.9158], ["P", "4e", 0.0049, 0.5592, 0.7502], ["P", "4e", 0.0367, 0.6852, 0.224], ["P", "4e", 0.4905, 0.1974, 0.7731], ["P", "4e", 0.4998, 0.5661, 0.2448]], "relaxed_in": "r²SCAN", "starting_structure": "a measured one from the Crystallography Open Database"}, "ground_state": {"method": "r²SCAN", "program": "our DFT code", "energy_above_hull_meV_per_atom": 0, "magnetic_order": "none"}, "notes_on_the_results": {"notes": ["Charges from +1 to −1 were calculated, in a supercell of 108 atoms whose images lie 11.7 Å apart. There, at one mean-value k-point, away from Γ, VASP relaxed twelve defect structures with PBEsol, and then, with r²SCAN, the best at each charge that the defect held. A relaxation stops, often at its first step in the second functional, once it is predicted to gain under 4 meV more in the first or 8 meV in the second, and that gain is counted. One that runs out of steps may have up to 50 meV left. The size correction (after Kumagai and Oba) uses a static permittivity of 15.0 to 16.5 by axis. Of three sites it is on the one that is lowest at a charge of +1, by 0.52 and 0.59 eV in PBEsol. Its other charges were started only there, and on another site its levels may differ. Of the four sites that P has, only three were calculated.", "Aligned by the mean electrostatic potential, HSE06's valence-band top lies 0.22 eV below r²SCAN's, and its conduction-band bottom 0.15 eV above r²SCAN's, whose gap is 1.00 eV with the supercell's settings. Unless it is said below, a deep level stays put while those edges move, so its depth changes by that edge's shift.", "At a charge of +1, it has 1 Ge at 2.47 Å and 3 Ca at 2.98 to 3.02 Å, where P had 1 Ge at 2.29 Å and 3 Ca at 2.90 to 2.95 Å. At a charge of −1, it has 5 Ca at 2.79 to 3.08 Å and 1 Ge at 2.81 Å, where P had 1 Ge at 2.29 Å and 5 Ca at 2.90 to 2.95 Å, and lies 0.4 Å off the site. At a charge of 0 the defect has the localised electron. 28% of its orbital is on one Ge, with 16% on one Se and 19% in all on two P nearby. The Ge's 2 bonds to P, of 2.27 to 2.34 Å, lengthen by 0.05 Å, its bond to Ge, of 2.41 Å, lengthens by 0.04 Å, and its bond to Se, of 2.47 Å, lengthens by 0.18 Å.", "These further numbers aren't settled. The distortion that traps the electron costs 0.47 eV, so that its light would peak at 0.82 eV.", "At a charge of 0 the electron is loosely trapped. In our tests such ones came out up to 1.1 eV deeper than in HSE06, so that charge's energy and levels aren't settled. That charge may be the lowest in mid-gap, so the energy there isn't settled.", "These numbers aren't settled, and are only for information. The charges that came out stable are +1, 0 and −1. With the Fermi level at the valence-band top, the formation energy came out at 1.41 eV at a charge of 0. A localised carrier's energy is from an orbital of the distorted cell without it, and moves with its band edge from r²SCAN to HSE06. Counted from the valence-band top, the runs put the level (+1/0) at 1.29 eV and the level (0/−1) at 1.31 eV. In mid-gap the formation energy came out at 0.81 eV.", "The remaining notes are on the crystal's structure and ground state.", "At its size, the gap in r²SCAN is typically 20 to 40% too narrow, by our tests, and can be under half the real one."], "on_the_method": {"known_error": "Twenty donors' levels were 0.15 eV from measured ones on average, but the seven deeper than 0.1 eV were 0.4 off and the worst 1.4; formation energies were 0.5 eV off for Schottky and Frenkel pairs, nearly all in halides, and a like calculation of neutral oxygen vacancies was 0.8 eV off."}}, "run_times": {"this_property": ["Our DFT code, r²SCAN single point (36 atoms, 12 k-points): 24 s on 4 vCPUs (AMD EPYC).", "Our DFT code, HSE06 single point (36 atoms, 12 k-points): 3.9 min on 32 vCPUs (AMD EPYC).", "Our DFT code, r²SCAN single point with band energies (36 atoms, 24 k-points, bands at 4 k-points): 21 s on 16 vCPUs (AMD EPYC).", "Our DFT code, r²SCAN DFPT Γ-point phonons, permittivity and Born charges with their ground state (36 atoms, 30 k-points, further k-points of its own for the field's response): 10 min on 16 vCPUs (AMD EPYC).", "pydefect, finite-size charge corrections, 24 runs: 2 to 8 s each on 4 vCPUs (AMD EPYC), summing to 99 s.", "Its runs, timed or not, include those on the perfect crystal, and any on an element, but not those behind its hull of competing phases."]}}